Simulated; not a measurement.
{"subject": "Diffusion of one Ir adatom on Ir(111) with Mg in a quarter of its top layer", "series": ["Ir adatoms on Ir(111), with a solute in a quarter of its top layer, in which the solute changes"], "substrate": "The cell has Ir₆₀Mg₄ and one adatom, in 10.84 × 10.84 Å at 60°, and is 22.1 Å high. It was cut from the fcc crystal (a = 3.834 Å in r²SCAN+rVV10), with close-packed rows along x, and its lowest 32 atoms are held. The added element's arrangement is a chosen model, p(2×2), and wasn't compared with others, such as mixed, clustered or misfitted ones. The clean slab was relaxed in each semilocal method, also from one random shake, which found nothing lower by over 0.02 eV. No other reconstruction was tried, whatever the real face does.", "method": {"r²SCAN+rVV10": "Plane-wave PAW in the DFT code, with a cutoff of 570 eV (the middle of a smooth one), 3 × 3 k-points centred on Γ, Gaussian smearing of 0.15 eV extrapolated to zero, and a dipole correction. Spin is collinear, with a free moment. Each site and saddle is converged to 0.03 eV/Å on DFT's own forces, and each saddle's DFT curvature along its path is negative or nearly zero, unless a doubt says otherwise. Forces had an SCF tolerance of 1e-6 eV an atom, which is looser than the default. Each energy had the default, and the program's search for lower electronic states.", "PBEsol": "Converged in the same way at its own lattice constant (-0.1%), with a cutoff of 420 eV. Its points began at r²SCAN+rVV10's, and it had no search of its own for other sites or paths.", "RPBE": "Converged in the same way at its own lattice constant (+1.4%), with a cutoff of 420 eV. Its points began at r²SCAN+rVV10's, and it had no search of its own for other sites or paths.", "search": "The learned potential PET-MAD-S v1.6.0 and then PET-OMAD-S v1.0.0, corrected to this case's 25 r²SCAN+rVV10 points, proposed the structures. From 12 unlike places it found 2 sites and traced 1 path between sites, and 5 exchanges with one surface atom, of which DFT followed the lowest if it came within about 0.6 eV of the hops. Every energy here is DFT's, but which sites a saddle joins, and the stability of each point in other directions, rest on that corrected potential.", "left_out": "The energies have no zero-point or thermal part, and no spin–orbit coupling. The cell is neutral, and the surface has no defects but those named."}, "known_errors": ["No measurement on a strained, capped, alloyed or partly covered metal was compared. Against 87 measured barriers on flat faces, mostly of metals, r²SCAN+rVV10's median error is 26% (0.08 eV), more often too high than too low, which misses our mark of 20%. Between cases that share an adatom or a substrate and differ by over 0.1 eV, it has the right order in 169 of 186 pairs, with a mean error of 47% of the mean difference. The measurements have errors too, and those of different laboratories sometimes differ severalfold. On the 67 that all three have, the median errors are 25% in r²SCAN+rVV10, 26% in PBEsol and 19% in RPBE.", "Against 26 measured adsorption energies of metal atoms, nearly all on metals, r²SCAN+rVV10's median error is 26% (0.53 eV; always guessing the measured median gives 15%), and it binds too strongly in 21. That misses our mark of 10%.", "A harder search from other starts, begun on another potential, was made for 24 random cases of this sort. It changed none of 31 barriers by over 0.03 eV, and 2 more had a value in only one of the searches. Rearranged structures are only met by chance, and it met one over 0.1 eV below the usual search's lowest in 1 of those cases. In one its lowest site was 1.6 eV (20%) higher.", "In 15 random cases on flat metals, two more layers with a finer k-mesh and more vacuum changed barriers by a mean of 0.01 eV (2% of their mean size) and at most 0.03 eV, and adsorption energies by a mean of 0.04 eV (1% or less of their mean size) and at most 0.14 eV. In 1 case the larger cell gave no barrier. In one more the two cells' lowest sites were unlike structures, 2.8 eV apart.", "In 11 random cases on flat metals, a wider cell changed barriers by a mean of 0.01 eV (3% of their mean size) and at most 0.07 eV, and adsorption energies by a mean of 0.04 eV (1% of their mean size) and at most 0.11 eV. In one more the two cells' lowest sites were unlike structures, 1.1 eV apart."], "meanings": "An adsorption energy is from the clean slab and the free atom, and is negative where the atom binds. A barrier for hopping is the highest saddle on the lowest route that was found from the adatom's lowest site to a copy of it, less that site's energy. A structure counts as rearranged, and not as a site, if an atom of the slab has left its place, or if the adatom lies over 2 Å below where it would touch the slab from above (by covalent radii). In an exchange the adatom takes a surface atom's place, and that atom becomes the adatom. Its barrier also counts from the lowest site.", "energies_eV": {"barrier for hopping, in the easiest direction": {"r²SCAN+rVV10": 1.306, "PBEsol": 1.385, "RPBE": 1.275}, "barrier for exchange with a surface atom": {"r²SCAN+rVV10": 1.123, "PBEsol": 1.184, "RPBE": 0.955}, "adsorption energy": {"r²SCAN+rVV10": -6.167, "PBEsol": -6.876, "RPBE": -5.465}}, "agreement_between_methods": ["The barrier for hopping spans 0.110 eV among these 3 methods, or 8% of their mean size.", "The adsorption energy spans 1.411 eV among these 3 methods, or 23% of their mean size.", "Of the easiest hop and exchange, exchange is lower in r²SCAN+rVV10, PBEsol and RPBE.", "They agree on the sign of each energy that more than one of them gives."], "rates_per_second": {"about": "At 25, 100, 250 and 400 °C, for crossing one copy of that saddle from the site that its barrier counts from, by transition-state theory with no tunnelling or recrossing. Every method takes r²SCAN+rVV10's prefactors, which treat the adatom alone, on a held slab, as a quantum harmonic oscillator. The prefactors haven't been checked against measurements, and an error of 0.1 eV in a barrier changes a rate 49-fold at 25 °C and 5.6-fold at 400 °C.", "hopping, in the easiest direction": {"prefactor": "2.4e12, 2.4e12, 2.4e12, 2.4e12 (from vibrations of 2.7, 2.7 and 4.8 THz at the site, and 2.9 and 5.1 THz across the saddle)", "r²SCAN+rVV10": "2.0e-10, 5.5e-6, 6.2e-1, 4.0e2", "PBEsol": "9.2e-12, 4.7e-7, 1.1e-1, 1.0e2", "RPBE": "6.7e-10, 1.4e-5, 1.2e0, 6.7e2", "fastest_over_slowest": "72, 31, 11, 6.7"}, "exchange with a surface atom": {"prefactor": "2.4e12, 2.4e12, 2.4e12, 2.4e12 (assumed to be that for hopping in the easiest direction, so these rates may be tenfold off or more)", "r²SCAN+rVV10": "2.5e-7, 1.6e-3, 3.6e1, 9.3e3", "PBEsol": "2.3e-8, 2.4e-4, 9.3e0, 3.2e3", "RPBE": "1.7e-4, 3.0e-1, 1.5e3, 1.7e5", "fastest_over_slowest": "7.4e3, 1.2e3, 1.6e2, 52"}}, "routes_in_r²SCAN+rVV10": {"barrier for hopping, in the easiest direction": "Routes of this height span the whole plane. On the corrected potential one of them has 2 moves, of 3.1 and 3.1 Å, and advances by (-5.4, 0.0) Å.", "barrier for exchange with a surface atom": "On the corrected potential the Ir atom that is pushed out ends 3.1 Å from where the adatom was."}, "sites_and_saddles_in_r²SCAN+rVV10": {"lowest site": {"place": "an fcc hollow (above no atom of the second layer)", "nearest_neighbours_A": "3 Ir at 2.45", "height_over_the_clean_slab's_outermost_atom_A": 1.41, "most_displaced_atom_of_the_slab": "Ir, by 0.14 Å", "adatom's_Bader_charge_e": -0.3, "adatom's_Hirshfeld_moment_muB": 0.72, "cell's_moment_muB": 1.1, "change_in_the_work_function_eV": -0.31, "atoms_around_the_adatom_A": "Ir 0.00 0.00 0.00; Ir 1.44 -0.83 -1.79; Ir 0.00 1.67 -1.79; Ir -1.44 -0.83 -1.79; Mg 2.73 1.57 -1.43; Mg 0.00 -3.15 -1.43; Mg -2.73 1.57 -1.43"}, "saddle of the hop": {"energy_over_the_lowest_site_eV": 1.306, "place": "0.2 Å from a bridge", "nearest_neighbours_A": "1 Ir at 2.33, 1 Mg at 2.47", "height_over_the_clean_slab's_outermost_atom_A": 1.42, "most_displaced_atom_of_the_slab": "Mg, by 0.36 Å", "adatom's_Bader_charge_e": -0.43, "adatom's_Hirshfeld_moment_muB": 0.97, "cell's_moment_muB": 1.52, "change_in_the_work_function_eV": -0.24, "adatom's_rough_share_of_the_motion_along_the_path": 0.86, "atoms_around_the_adatom_A": "Ir 0.00 0.00 0.00; Ir 0.60 1.15 -1.93; Mg -1.00 -1.54 -1.66; Ir 1.74 -1.26 -1.80; Ir -2.13 0.97 -1.84; Ir 3.26 1.07 -1.93; Ir -0.87 3.46 -1.91; Mg 1.83 3.39 -1.29; Ir -0.85 0.26 -4.07"}, "saddle of the exchange": {"energy_over_the_lowest_site_eV": 1.123, "nearest_neighbours_A": "1 Ir at 2.33, 2 Ir at 2.38", "height_over_the_clean_slab's_outermost_atom_A": 0.46, "most_displaced_atom_of_the_slab": "Ir, by 2.18 Å, with its neighbours 1 Ir at 2.33, 2 Ir at 2.42 Å", "adatom's_Bader_charge_e": -0.4, "adatom's_Hirshfeld_moment_muB": 0.12, "cell's_moment_muB": 0.62, "change_in_the_work_function_eV": 0.02, "adatom's_rough_share_of_the_motion_along_the_path": 0.91, "atoms_around_the_adatom_A": "Ir 0.00 0.00 0.00; Ir -1.92 -1.11 0.72; Ir 0.63 2.10 -0.91; Ir 2.14 -0.51 -0.91; Mg 0.63 -2.76 -0.49; Mg -2.08 1.93 -0.50; Ir -0.68 1.16 -3.09; Ir 0.66 -1.17 -3.09; Ir -3.54 -0.38 -0.91; Ir -2.10 -2.88 -0.91; Ir 2.01 1.16 -3.09; Ir -2.05 -1.18 -3.07; Mg 3.36 1.94 -0.46"}, "other site 1": {"energy_over_the_lowest_site_eV": 0.071, "place": "an hcp hollow (above an atom of the second layer)", "nearest_neighbours_A": "3 Ir at 2.45", "height_over_the_clean_slab's_outermost_atom_A": 1.37, "most_displaced_atom_of_the_slab": "Ir, by 0.13 Å", "adatom's_Bader_charge_e": -0.29, "adatom's_Hirshfeld_moment_muB": 0.95, "cell's_moment_muB": 1.6, "change_in_the_work_function_eV": -0.32, "atoms_around_the_adatom_A": "Ir 0.00 0.00 0.00; Ir -1.45 0.83 -1.79; Ir 1.45 0.84 -1.79; Ir 0.00 -1.67 -1.79; Mg -2.73 -1.58 -1.40; Mg 0.00 3.16 -1.40; Mg 2.73 -1.58 -1.40; Ir 0.00 0.00 -3.99"}}, "clean_surface": {"work_function_eV": {"r²SCAN+rVV10": 4.93, "PBEsol": 4.89, "RPBE": 4.66}, "top_layer's_d_band_centre_from_the_Fermi_level_eV": {"r²SCAN+rVV10": {"Ir": -2.08}}}, "free_atom": {"moment_muB": {"r²SCAN+rVV10": 3.0, "PBEsol": 3.0, "RPBE": 3.0}}, "run_times": ["r²SCAN+rVV10 relaxation of a bulk metal in the DFT code (1 atoms): 12 s on 8 vCPUs (AMD EPYC).", "r²SCAN+rVV10 relaxation of a clean slab (64 atoms): 1,866 s on 16 vCPUs (Intel Xeon).", "search for sites and paths on the learned potential PET-MAD-S v1.6.0 (65 atoms): 528 s on 8 vCPUs (AMD EPYC).", "r²SCAN+rVV10 single points that steer the search in the DFT code, 7 runs (65 atoms): 101 to 570 s each on 16 vCPUs (AMD EPYC, Intel Xeon).", "search for sites and paths on the learned potential PET-OMAD-S v1.0.0, corrected to the DFT points so far, 2 runs (65 atoms): 203 to 301 s each on 8 vCPUs (AMD EPYC).", "r²SCAN+rVV10 points that settle a minimum, and its search for lower states, in the DFT code, 2 runs (65 atoms): 964 to 1,031 s each on 16 vCPUs (AMD EPYC, Intel Xeon).", "r²SCAN+rVV10 points that settle a saddle, and its search for lower states, in the DFT code, 2 runs (65 atoms): 647 to 2,028 s each on 16 vCPUs (AMD EPYC, Intel Xeon).", "r²SCAN+rVV10 single point of a clean slab, with the search for lower states, in the DFT code (64 atoms): 1,624 s on 16 vCPUs (Intel Xeon).", "r²SCAN+rVV10 states of a free atom in the DFT code (1 atoms): 242 s on 8 vCPUs (AMD EPYC).", "r²SCAN+rVV10 single points for the adatom's vibrations in the DFT code, 2 runs (65 atoms): 631 to 710 s each on 16 vCPUs (AMD EPYC, Intel Xeon).", "PBEsol relaxation of a bulk metal in the DFT code (1 atoms): 8 s on 8 vCPUs (AMD EPYC).", "PBEsol relaxation of a clean slab, 2 runs (64 atoms): 29 to 412 s each on 16 vCPUs (AMD EPYC, Intel Xeon).", "PBEsol single point of a clean slab, with the search for lower states, in the DFT code (64 atoms): 247 s on 16 vCPUs (Intel Xeon).", "PBEsol states of a free atom in the DFT code (1 atoms): 30 s on 8 vCPUs (AMD EPYC).", "PBEsol points that settle a minimum, and its search for lower states, in the DFT code, 2 runs (65 atoms): 187 to 425 s each on 16 vCPUs (AMD EPYC, Intel Xeon).", "PBEsol points that settle a saddle, and its search for lower states, in the DFT code, 2 runs (65 atoms): 352 to 504 s each on 16 vCPUs (AMD EPYC, Intel Xeon).", "RPBE relaxation of a bulk metal in the DFT code (1 atoms): 9 s on 8 vCPUs (AMD EPYC).", "RPBE relaxation of a clean slab, 2 runs (64 atoms): 36 to 228 s each on 16 vCPUs (AMD EPYC).", "RPBE single point of a clean slab, with the search for lower states, in the DFT code (64 atoms): 319 s on 16 vCPUs (Intel Xeon).", "RPBE states of a free atom in the DFT code (1 atoms): 49 s on 8 vCPUs (AMD EPYC).", "RPBE points that settle a minimum, and its search for lower states, in the DFT code, 2 runs (65 atoms): 334 to 351 s each on 16 vCPUs (AMD EPYC, Intel Xeon).", "RPBE points that settle a saddle, and its search for lower states, in the DFT code, 2 runs (65 atoms): 311 to 393 s each on 16 vCPUs (AMD EPYC)."]}